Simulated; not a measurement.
{"formula": "C3H19NNa2O12P2", "space_group": "P-1", "property": "Bader charges", "method": {"name": "r²SCAN+rVV10, with Bader's analysis of the density", "program": "our DFT code", "known_error": "In our tests on over 100 crystals, our DFT code's and VASP's mean charges of an element differed by 0.01 e in the median, and by about 0.3 e at most, in perchlorates, where our DFT code's match a calculation with all the electrons."}, "notes": ["Sites are numbered by element in the order of the structure's list, and are given only where an element's atoms differ by 0.05 e or more.", "A Bader charge is not an oxidation state: in a salt it's usually smaller, and in an alloy it also counts how the atoms share the space.", "Our own script averages the atoms' charges, and gives any maximum of the density on a bond between two like atoms of a non-metal or metalloid to those atoms.", "The remaining notes are on the crystal's structure and ground state.", "The gap in r²SCAN+rVV10 is typically 20 to 30% too narrow, by our tests."], "values": {"mean_charges_e": {"Na": 0.9, "C": -0.11, "P": 3.61, "O": -1.4, "N": -1.19, "H": 0.49}, "charges_of_unlike_sites_e": {"C1": 0.31, "C2": 0.0, "C3": -0.63, "O1": -1.28, "O2": -1.3, "O3": -1.55, "O4": -1.56, "O5": -1.26, "O6": -1.53, "O7": -1.27, "O8": -1.19, "O9": -1.55, "O10": -1.27, "O11": -1.57, "O12": -1.45, "H1": 0.64, "H2": 0.52, "H3": 0.62, "H4": 0.04, "H5": 0.63, "H6": 0.49, "H7": 0.63, "H8": 0.04, "H9": 0.63, "H10": 0.52, "H11": 0.05, "H12": 0.63, "H13": 0.62, "H14": 0.63, "H15": 0.64, "H16": 0.62, "H17": 0.06, "H18": 0.63, "H19": 0.64}, "mean_basin_volumes_Å3": {"Na": 8.4, "C": 8.0, "P": 3.5, "O": 17.2, "N": 12.8, "H": 2.7}}, "structure": {"cell": {"a": 5.867, "b": 10.768, "c": 11.073, "alpha": 113.9, "beta": 93.5, "gamma": 91.96}, "sites": [["Na", "2i", 0.0993, 0.3347, 0.1264], ["Na", "2i", 0.3131, 0.1493, 0.8465], ["C", "2i", 0.2273, 0.7599, 0.5393], ["C", "2i", 0.2357, 0.6436, 0.5842], ["C", "2i", 0.4239, 0.6589, 0.692], ["P", "2i", 0.3986, 0.5067, 0.7324], ["P", "2i", 0.4167, 0.8157, 0.8442], ["O", "2i", 0.0758, 0.9777, 0.1468], ["O", "2i", 0.0824, 0.3268, 0.9041], ["O", "2i", 0.1751, 0.8351, 0.8875], ["O", "2i", 0.2212, 0.535, 0.8335], ["O", "2i", 0.2244, 0.9488, 0.3756], ["O", "2i", 0.3222, 0.3818, 0.6028], ["O", "2i", 0.3426, 0.1368, 0.6279], ["O", "2i", 0.3503, 0.3317, 0.3486], ["O", "2i", 0.3636, 0.5119, 0.2159], ["O", "2i", 0.378, 0.6849, 0.1004], ["O", "2i", 0.3931, 0.1854, 0.0603], ["O", "2i", 0.4758, 0.9343, 0.7956], ["N", "2i", 0.1202, 0.7069, 0.4012], ["H", "2i", -0.0118, 0.0518, 0.1389], ["H", "2i", 0.0464, 0.3343, 0.6042], ["H", "2i", 0.0857, 0.6812, 0.1078], ["H", "2i", 0.0694, 0.6273, 0.617], ["H", "2i", 0.1137, 0.9211, 0.056], ["H", "2i", 0.1141, 0.7861, 0.3714], ["H", "2i", 0.1315, 0.4044, 0.8847], ["H", "2i", 0.1262, 0.8415, 0.6012], ["H", "2i", 0.1657, 0.9575, 0.2952], ["H", "2i", 0.2149, 0.6315, 0.3356], ["H", "2i", 0.2628, 0.5506, 0.4978], ["H", "2i", 0.2781, 0.0744, 0.5391], ["H", "2i", 0.3478, 0.2272, 0.6252], ["H", "2i", 0.3812, 0.9186, 0.3615], ["H", "2i", 0.3576, 0.351, 0.4441], ["H", "2i", 0.358, 0.6359, 0.0037], ["H", "2i", 0.3977, 0.8037, 0.5403], ["H", "2i", 0.3866, 0.6134, 0.1348], ["H", "2i", 0.3562, 0.0447, 0.1918]], "relaxed_in": "r²SCAN+rVV10", "starting_structure": "a measured one from the Crystallography Open Database"}, "ground_state": {"method": "r²SCAN+rVV10", "program": "our DFT code", "energy_above_hull_meV_per_atom": 73, "magnetic_order": "none"}, "run_times": {"this_property": ["Our DFT code, r²SCAN+rVV10 single point with Bader charges (78 atoms, 72 k-points): 41 s on 16 vCPUs (AMD EPYC)."]}}